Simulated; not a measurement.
{"formula": "Ca3AsCl3", "space_group": "Pm-3m", "property": "point defect", "of": {"defect": "S on Cl's site"}, "method": {"name": "HSE06 supercell at one k-point, with the atoms held where r²SCAN+rVV10 left them after a search in PBEsol, and corrected for its size", "program": "VASP 6.6.1, with our DFT code for the band gap and the permittivities, and pydefect 0.10.1 for the correction", "known_error": "Only two deep acceptors' levels were checked, which were 0.06 and 0.13 eV deeper than measured; it binds localised holes less deeply than our study in r²SCAN, by up to 2 eV in the widest gaps."}, "notes": ["Only the nearest neighbours are listed, so longer bonds may be left out.", "The remaining notes are on the crystal's structure and ground state.", "The gap in r²SCAN+rVV10 is typically 20 to 30% too narrow, by our tests."], "caution": "Some of these results are doubtful; see the notes after them.", "structure": {"cell": {"a": 5.716}, "sites": [["Ca", "3c", 0, 0.5, 0.5], ["As", "1b", 0.5, 0.5, 0.5], ["Cl", "3d", 0.5, 0, 0]], "relaxed_in": "r²SCAN+rVV10", "starting_structure": "a calculated one from the Materials Project"}, "values": {"host_band_gap_eV": 2.73, "stable_charges": [0, -1], "further_charges_may_be_stable": true, "transition_levels": [{"charges": "0/-1", "above_valence_band_eV": null, "below_conduction_band_eV": null}]}, "ground_state": {"method": "r²SCAN+rVV10", "program": "our DFT code", "energy_above_hull_meV_per_atom": 0, "magnetic_order": "none"}, "notes_on_the_results": {"notes": ["Charges from +1 to −1 were calculated, in a supercell of 56 atoms whose images lie 11.4 Å apart. There, at one k-point, VASP relaxed six defect structures with PBEsol, and then, with r²SCAN+rVV10, the best at each charge that the defect held. A relaxation stops, often at its first step in the second functional, once it is predicted to gain under 4 meV more in the first or 8 meV in the second, and that gain is counted. One that runs out of steps may have up to 50 meV left. The size correction (after Kumagai and Oba) uses a static permittivity of 9.4.", "VASP then ran HSE06 on three of the defect's structures and on the perfect cell, with the atoms held. Those are the states that were stable in r²SCAN or might become so, and the hybrid hasn't tested any other charge. The valence-band top is the perfect cell's highest level, moved by r²SCAN's step from its k-point to the true top, and the gap of 2.7 eV is HSE06's by our DFT code.", "As the Fermi level rises through the gap, the defect's charge goes from 0 to −1. (0/−1) isn't settled: at a charge of 0, the study in r²SCAN traps its hole, and the hybrid binds it less than that study does, and by under 0.6 eV if at all, on a structure from that study. It isn't known whether the defect can turn positive.", "Counting from the valence-band top, the study from r²SCAN+rVV10's energies, in the same gap, has (0/−1) at 0.40 eV.", "At a charge of −1, it has 4 Ca at 2.71 Å, where Cl had 4 Ca at 2.86 Å.", "The study in r²SCAN traps a hole 0.40 eV from the valence-band top, at a charge of 0. Methods can differ by half an eV or more on such a carrier, even on one structure.", "These further numbers aren't settled. A state at a charge of 0 isn't counted, since a carrier is bound less than in the study in r²SCAN. If it is counted, then by HSE06's own states, at 0 and −1, (0/−1) lies 0.02 eV above the valence-band top. At a charge of 0 another structure lies 0.04 eV lower, but there a carrier has a wide orbital, which in so small a cell gains too much by exchange with itself.", "No starting structure put a second hole into the first one's distortion, so a state with two may lie lower than any here, which would deepen its level or add one.", "HSE06 often makes so wide a gap too narrow, by a few tenths of an eV or, in the widest, by over 2 eV, so levels may lie further from one edge or both than is given, and one just inside the true gap may be missed."]}, "run_times": {"this_property": ["Our DFT code, r²SCAN single point, 2 runs (7 atoms): 3 s (54 k-points) and 5 s (256 k-points) on 4 vCPUs (Intel Xeon).", "Our DFT code, r²SCAN single point with band energies, 3 runs (7 atoms): from 3 s (54 k-points, bands at 3 k-points) to 6 s (54 k-points, bands at 36 k-points) on 4 vCPUs (Intel Xeon), summing to 13 s.", "Our DFT code, HSE06 single point (7 atoms, 54 k-points): 40 s on 16 vCPUs (Intel Xeon).", "Our DFT code, r²SCAN DFPT Γ-point phonons, permittivity and Born charges with their ground state (7 atoms, 5×5×5 k-mesh, 6×6×6 k-mesh for the field's response in a reduced basis): 52 s on 16 vCPUs (Intel Xeon).", "pydefect, finite-size charge corrections, 12 runs: 2 to 4 s each on 4 vCPUs (AMD EPYC), summing to 30 s.", "Its runs, timed or not, include those on the perfect crystal, and the semilocal search for the defect's structures."]}}